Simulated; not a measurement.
{"formula": "BaAu4Bi4", "space_group": "P4_2/nmc", "property": "electric field gradients and quadrupole couplings", "method": {"name": "r²SCAN+rVV10", "program": "dft", "known_error": "These runs use's own PAW data, which differ from the ground state's."}, "notes": ["Spin–orbit coupling is left out, which can move the gradients at and beside Au and Bi. In our tests it moved some heavy elements' by next to nothing, and Bi's in Bi₂Se₃ by over half."], "caution": "Some of these results are doubtful; see the notes after them.", "values": {"sites": {"Ba": {"Vzz_1e21_V_per_m2": -2.73, "asymmetry": 0.0, "isotope": "137Ba", "quadrupole_coupling_size_MHz": 15.6, "highest_NQR_line_MHz": 7.8}, "Au": {"Vzz_1e21_V_per_m2": -11.7, "asymmetry": 0.27, "isotope": "197Au", "quadrupole_coupling_size_MHz": 155, "highest_NQR_line_MHz": 78.2}, "Bi": {"Vzz_1e21_V_per_m2": 34.7, "asymmetry": 0.39, "Vzz_axis": "at 71° to its shortest bond (to Au)", "isotope": "209Bi", "quadrupole_coupling_size_MHz": 354, "highest_NQR_line_MHz": 58.4}}}, "structure": {"origin_choice": 2, "cell": {"a": 7.224, "c": 9.604}, "sites": [["Ba", "2a", 0.75, 0.25, 0.75], ["Au", "8g", 0.25, 0.0589, 0.5973], ["Bi", "8g", 0.25, 0.0047, 0.894]], "relaxed_in": "r²SCAN+rVV10", "starting_structure": "a calculated one from the Alexandria database"}, "ground_state": {"method": "r²SCAN+rVV10", "program": "dft", "energy_above_hull_meV_per_atom": 61, "magnetic_order": "none"}, "notes_on_the_results": {"notes": ["The gradients are for atoms at rest. Vzz is the tensor's principal value of largest size. A coupling is the size of eQVzz/h, for the isotope's tabulated quadrupole moment Q (Stone, IAEA, INDC(NDS)-0833, 2021, and for Bi arXiv:2503.19488).", "By Löwdin's projections in the DFT code, Bi's p orbital along the axis of Vzz holds 1.01 electrons, and the two across it 1.19 each on average. These counts move charge from anions to cations, so they compare only between sites with like neighbours, and to about 0.03 electron. In our tests an imbalance of under 0.2 electron followed the gradient poorly.", "The gradient at Au is less sure than the known error says. Those of linear gold(I) were 11 to 38% too small, and those of square-planar gold(III) up to 1.9 mm/s off, most of all where the measured one is near zero.", "At Ba and Au, a coarser mesh of k-points may change the gradient by up to a quarter, or by 0.04 × 10²¹ V/m² where it is small."]}, "run_times": {"this_property": ["r²SCAN+rVV10 single point with electric field gradients (18 atoms, 392 k-points): 68 s on 4 vCPUs (Intel Xeon).", "r²SCAN+rVV10 single point with electric field gradients on a coarser k-mesh as a check (18 atoms, 245 k-points): 35 s on 4 vCPUs (Intel Xeon).", "r²SCAN+rVV10 single point (18 atoms, 245 k-points): 31 s on 16 vCPUs (Intel Xeon).", "Together these used 15 vCPU-minutes."]}}